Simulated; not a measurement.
{"formula": "SrSn3Te4", "space_group": "P4/mmm", "property": "phonon spectrum", "method": {"name": "harmonic phonons by finite displacements in r²SCAN+rVV10", "program": "Our DFT code for the forces and phonopy 4.13 for the interpolation, with our own scripts for the force constants and sums", "known_error": "In our tests of r²SCAN, 11 of 136 crystals with a measured structure had an imaginary mode, and in 7 crystals whose lowest mode was at 20i to 73i cm⁻¹, VASP's lay within 9 cm⁻¹ of it."}, "notes": ["The force constants are from frozen waves at 6 distinct wavevectors, on a superlattice that is at least 9 Å across.", "The LO–TO splitting is from Born charges and ε∞ found by perturbation theory in our DFT code with r²SCAN.", "The optical frequencies at Γ are without the shift of the longitudinal modes.", "The zone's boundary is listed only where a wave doubles the cell.", "The dispersion's lines are in the reciprocal axes of the conventional cell, and run from Γ up to the wave that doubles the primitive cell. A point with * is interpolated, which is least sure for the lowest branches, and can make a real mode imaginary. At ζ = 0 the longitudinal modes have their shift for that direction. On a superlattice under 10 Å across, a low mode with * can be off by half or more, as one was in our test of HfVGe.", "A negative frequency is an imaginary one.", "The values leave out spin–orbit coupling.", "The remaining notes are on the crystal's structure and ground state.", "The ground state's two gaps alone don't show whether spin–orbit coupling has inverted the bands.", "With spin–orbit coupling a gap in r²SCAN+rVV10 is usually too narrow, unless the bands are inverted, so it needn't be nearer the real one than the gap without."], "caution": "Some of these results are doubtful; see the notes after them.", "values": {"has_imaginary_modes": true, "most_imaginary_frequency_cm-1": -46, "most_imaginary_at": "Γ", "highest_frequency_cm-1": 165, "optical_frequencies_at_gamma_cm-1": [-46, -46, -41, -19, -19, 23, 23, 32, 32, 32, 32, 50, 50, 55, 82, 85, 109, 116, 120, 157, 157], "highest_longitudinal_frequency_at_gamma_cm-1": 160, "frequencies_at_zone_boundary_cm-1": {"Z": [-45, -45, -26, -26, 15, 15, 23, 23, 25, 25, 36, 36, 47, 50, 50, 56, 71, 76, 93, 96, 138, 138, 157, 157], "M": [-35, -13, -13, 26, 26, 36, 36, 40, 41, 52, 52, 57, 57, 60, 60, 64, 64, 80, 87, 91, 106, 118, 165, 165], "X": [-17, 43, 45, 62, 67, 68, 69, 72, 90, 90, 91, 94, 97, 97, 100, 103, 110, 110, 113, 117, 119, 125, 127, 154], "A": [-9, -9, 20, 20, 36, 36, 53, 53, 54, 54, 55, 56, 62, 62, 64, 64, 66, 69, 70, 95, 102, 129, 165, 165], "R": [57, 60, 60, 62, 64, 66, 67, 69, 89, 89, 91, 92, 94, 95, 99, 102, 106, 110, 114, 115, 119, 131, 134, 154]}, "dispersion_cm-1": {"(ζ, 0, 0)": {"ζ = 0": [-46, -41, -19, -19, 0, 0, 0, 20, 23, 31, 32, 32, 32, 50, 50, 55, 82, 85, 107, 109, 116, 120, 157, 160], "ζ = 1/8*": [-40, -33, 13, 21, 29, 30, 34, 35, 35, 44, 45, 45, 51, 54, 56, 59, 84, 86, 104, 112, 120, 121, 154, 160], "ζ = 1/4*": [-33, 29, 35, 47, 48, 50, 54, 55, 60, 65, 67, 68, 69, 73, 77, 83, 90, 92, 105, 116, 122, 123, 146, 160], "ζ = 3/8*": [-23, 39, 47, 56, 62, 63, 65, 67, 81, 85, 85, 87, 90, 90, 92, 96, 101, 103, 114, 117, 120, 126, 133, 157], "ζ = 1/2": [-17, 43, 45, 62, 67, 68, 69, 72, 90, 90, 91, 94, 97, 97, 100, 103, 110, 110, 113, 117, 119, 125, 127, 154]}, "(ζ, ζ, 0)": {"ζ = 0": [-46, -41, -19, -19, 0, 0, 0, 20, 23, 31, 32, 32, 32, 50, 50, 55, 82, 85, 107, 109, 116, 120, 157, 160], "ζ = 1/8*": [-39, -14, 20, 34, 36, 36, 38, 44, 44, 48, 52, 52, 56, 62, 64, 70, 85, 87, 104, 114, 121, 121, 153, 159], "ζ = 1/4*": [-31, 35, 45, 46, 50, 54, 54, 56, 60, 61, 66, 70, 75, 76, 77, 87, 90, 102, 112, 113, 116, 121, 135, 164], "ζ = 3/8*": [-31, 34, 38, 42, 42, 43, 45, 50, 51, 58, 64, 65, 69, 70, 72, 72, 84, 91, 92, 97, 107, 119, 155, 165], "ζ = 1/2": [-35, -13, -13, 26, 26, 36, 36, 40, 41, 52, 52, 57, 57, 60, 60, 64, 64, 80, 87, 91, 106, 118, 165, 165]}, "(0, 0, ζ)": {"ζ = 0": [-46, -46, -19, -19, 0, 0, 0, 23, 23, 32, 32, 32, 32, 50, 50, 51, 78, 82, 86, 116, 116, 140, 157, 157], "ζ = 1/8*": [-46, -46, -21, -21, 6, 6, 14, 23, 23, 30, 30, 34, 34, 50, 50, 53, 77, 80, 90, 108, 123, 140, 157, 157], "ζ = 1/4*": [-46, -46, -23, -23, 11, 11, 23, 23, 27, 27, 28, 35, 35, 50, 50, 58, 71, 81, 92, 100, 130, 140, 157, 157], "ζ = 3/8*": [-45, -45, -25, -25, 14, 14, 23, 23, 25, 25, 36, 36, 40, 50, 50, 61, 67, 80, 93, 96, 135, 139, 157, 157], "ζ = 1/2": [-45, -45, -26, -26, 15, 15, 23, 23, 25, 25, 36, 36, 47, 50, 50, 56, 71, 76, 93, 96, 138, 138, 157, 157]}}, "density_of_states": {"bin_width_cm-1": 10, "percent_of_modes": [0, 1, 2, 5, 10, 14, 12, 11, 10, 8, 6, 5, 4, 3, 1, 3, 3], "percent_imaginary": 2.4}, "mean_frequency_cm-1": null, "zero_point_energy_meV_per_atom": null, "vibrational_entropy_J_per_K_mol_atoms": null, "isochoric_heat_capacity_J_per_K_mol_atoms": null}, "structure": {"cell": {"a": 4.54, "c": 12.906}, "sites": [["Sr", "1a", 0, 0, 0], ["Sn", "1b", 0, 0, 0.5], ["Sn", "2h", 0.5, 0.5, 0.2534], ["Te", "1c", 0.5, 0.5, 0], ["Te", "1d", 0.5, 0.5, 0.5], ["Te", "2g", 0, 0, 0.2566]], "relaxed_in": "r²SCAN+rVV10", "starting_structure": "a calculated one, made by putting other elements into a structure from the Materials Project or the Crystallography Open Database and relaxing it with the learned potential PET-OMat"}, "ground_state": {"method": "r²SCAN+rVV10", "program": "our DFT code", "energy_above_hull_meV_per_atom": 28, "magnetic_order": "none"}, "notes_on_the_results": {"notes": ["There are imaginary modes at 5 of the 6 wavevectors that were calculated. The lowest calculated mode is 46i cm⁻¹ at Γ. It has 56% of its kinetic energy on Sn and 44% on Te, and moves the atoms mostly perpendicular to c. Sn moves furthest. So the crystal would distort at 0 K, unless zero-point motion prevents it. Heat can make such a structure stable, which harmonic phonons can't show.", "The sums over the modes don't count as values, since they need every mode to be real. With every imaginary mode, which is 2.4% of all, taken as a real one of the same size, the sums over the zone give a mean frequency of 79 cm⁻¹, a zero-point energy of 14.6 meV per atom, and at 298 K an entropy of 52.0 and a heat capacity of 24.6 J/(K·mol of atoms).", "The remaining notes are on the crystal's structure and ground state.", "In r²SCAN+rVV10, a gap as narrow as this crystal's is often half the real one, or less."]}, "run_times": {"this_property": ["Our DFT code, r²SCAN+rVV10 single point (8 atoms, 256 k-points): 16 s on 4 vCPUs (AMD EPYC).", "Our DFT code, r²SCAN+rVV10 single point, 29 runs: from 11 s (8 atoms, 256 k-points) to 84 s (16 atoms, 128 k-points) on 16 vCPUs, summing to 22 min.", "Our DFT code, r²SCAN DFPT permittivity and Born charges with their ground state (8 atoms, 128 k-points, 432-point k-mesh for the density and further k-points of its own for the field's response): 13 min on 4 vCPUs (Intel Xeon 6975P-C).", "phonopy, phonon spectrum and thermal properties from given force constants (8 atoms): 2 s on 4 vCPUs (AMD EPYC).", "phonopy, phonon density of states from given force constants (8 atoms): 2 s on 4 vCPUs (AMD EPYC).", "phonopy, phonon dispersion from given force constants (8 atoms): 2 s on 4 vCPUs (AMD EPYC).", "Together these used 6.7 vCPU-hours."]}}